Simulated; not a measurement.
{"formula": "BaSO4", "space_group": "Pnma", "property": "relaxed structure and ground state", "method": {"name": "r²SCAN", "program": "dft", "in_general": "The crystal is relaxed with density functional theory in a plane-wave PAW code, using r²SCAN, a meta-GGA functional, with spin. DFT starts from a learned potential's guess (PET-MAD or PET-OMat) where that lies near the starting structure, and from the starting structure too where the guess goes far. A few collinear magnetic orders are tried wherever a moment survives, and the relaxation keeps the starting symmetry unless such an order lowers it. All this is at 0 K, for perfectly ordered crystals, without zero-point energy, spin–orbit coupling, a Hubbard U or long-range dispersion forces."}, "structure": {"cell": {"a": 8.906, "b": 5.453, "c": 7.176}, "sites": [["Ba", "4c", 0.1846, 0.25, 0.1577], ["S", "4c", 0.0635, 0.25, 0.6906], ["O", "4c", 0.1852, 0.25, 0.5503], ["O", "4c", 0.4136, 0.25, 0.8942], ["O", "8d", 0.0807, 0.029, 0.8115]], "relaxed_in": "r²SCAN", "starting_structure": "a measured one from the Crystallography Open Database", "before_relaxation": {"space_group": "Pnma", "cell": {"a": 8.881, "b": 5.454, "c": 7.157}, "sites": [["Ba", "4c", 0.1845, 0.25, 0.1584], ["S", "4c", 0.0625, 0.25, 0.691], ["O", "4c", 0.1824, 0.25, 0.5501], ["O", "4c", 0.412, 0.25, 0.8927], ["O", "8d", 0.0806, 0.0301, 0.8111]]}}, "values": {"volume_Å3_per_atom": 14.52, "density_g_per_cm3": 4.45, "formation_energy_eV_per_atom": -2.453, "cohesive_energy_eV_per_atom": 5.18, "band_gap_eV": 7.02, "least_direct_gap_eV": 7.07, "magnetic_order": "none"}, "measured": ["Measured at 293 K: a = 8.881 Å, b = 5.454 Å and c = 7.157 Å (Paulsen et al., Zeitschrift für Kristallographie - New Crystal Structures, 2023; COD 8107510). The relaxed volume is 0.5% larger. In the measured cell, the relaxed fractional coordinates put every atom within 0.03 Å of its measured place."], "notes_on_the_results": {"notes": ["Relaxed BaSO₄: space group Pnma, 24 atoms in the primitive cell, 14.52 Å³ per atom, 4.45 g/cm³", "Neighbours: Ba has 12 O at 2.78 to 3.33 Å. S has 4 O (1 at 1.47, 1 at 1.48 and 2 at 1.49 Å). O1 has 1 S at 1.48 Å and 3 Ba (1 at 2.82 and 2 at 3.06 Å). O2 has 1 S at 1.47 Å and 3 Ba (1 at 2.78 and 2 at 3.33 Å). O3 has 1 S at 1.49 Å and 3 Ba (1 at 2.81, 1 at 2.82 and 1 at 2.91 Å). The shortest Ba–S distance is 3.52 Å.", "Formation energy: −2.453 eV per atom, from bcc Ba (space group Im-3m), orthorhombic S₈ (space group Fddd) and O₂ molecules.", "Magnetism: no moments survive from a start with parallel spins.", "Band gap (r²SCAN): 7.02 eV, indirect, from a point near k = (0, 0, 0.33) to Γ. At their nearest, the two edges' k-points lie 0.29 Å⁻¹ apart. The least direct gap is 7.07 eV, at Γ. Here k is in the reciprocal axes of the conventional cell."]}, "run_times": {"this_calculation": ["The learned potential PET-MAD, first guess at the structure, which DFT may not use (24 atoms): 11 s on 4 vCPUs (Intel Xeon).", "r²SCAN single point, 2 runs (24 atoms): 33 s (36 k-points, spin-polarised) and 34 s (120 k-points) on 4 vCPUs (Intel Xeon).", "r²SCAN relaxation (24 atoms, 36 k-points, 7 steps): 65 s on 4 vCPUs (Intel Xeon 6975P-C).", "r²SCAN single point with band energies (24 atoms, 36 k-points, bands at 56 k-points): 8 s on 16 vCPUs (AMD EPYC).", "r²SCAN single point with band energies, 2 runs (24 atoms, 36 k-points): 9 s (bands at 13 k-points) and 45 s (bands at 20 k-points) on 4 vCPUs.", "Together these used 15 vCPU-minutes."]}}